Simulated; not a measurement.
{"formula": "Ge", "space_group": "Fd-3m", "property": "cell", "units": {"volume": "Å³ per atom", "a": "Å"}, "notes": ["The measured volume is a single paper's, mostly at room temperature, and other papers' can differ from it by 1 or 2%.", "A calculated cell leaves out zero-point and thermal expansion, unless its method names them.", "The starting structure is a measured one from the Crystallography Open Database, with 2 atoms in the primitive cell.", "A method without structure_from relaxed the crystal itself. Its time sums all of its runs on this crystal, with any search of magnetic orders. A method with structure_from starts from that ground state, whose runs its time leaves out, and so does one with relaxed_again_from, which then relaxes the crystal by its own method. Runs on elements and free atoms, which many crystals share, are mostly left out too. Machines differ, so like runs' times can differ severalfold. K-points are counted before symmetry."], "calculated": {"the local density approximation": [{"method": "LDA", "program": "our DFT code", "values": {"volume": 22.21, "a": 5.622}, "vCPU_hours": 0.022, "longest_run": "Our DFT code, LDA relaxation (2 atoms, 17×17×17 k-mesh, 3 steps): 5 s on 4 vCPUs (Intel Xeon)"}], "GGAs": [{"method": "AM05", "program": "VASP 6.6.1", "values": {"volume": 22.9, "a": 5.68}}, {"method": "BLYP", "program": "our DFT code", "values": {"volume": 25.46, "a": 5.884}, "vCPU_hours": 0.022, "longest_run": "Our DFT code, BLYP relaxation (2 atoms, 16×16×16 k-mesh, 3 steps): 6 s on 4 vCPUs (Intel Xeon)"}, {"method": "PBE", "program": "VASP 6.6.1", "values": {"volume": 23.93, "a": 5.764}}, {"method": "PBE", "program": "our DFT code", "values": {"volume": 23.9, "a": 5.761}, "vCPU_hours": 0.022, "longest_run": "Our DFT code, PBE single point with band energies (2 atoms, 1,024 k-points, bands at 145 k-points): 5 s on 4 vCPUs (Intel Xeon)"}, {"method": "PBEsol", "program": "our DFT code", "values": {"volume": 22.86, "a": 5.676}, "vCPU_hours": 0.022, "longest_run": "Our DFT code, PBEsol relaxation (2 atoms, 17×17×17 k-mesh, 3 steps): 5 s on 4 vCPUs (Intel Xeon)"}, {"method": "PBEsol", "program": "VASP 6.6.1", "values": {"volume": 22.84, "a": 5.674}}, {"method": "revPBE", "program": "our DFT code", "values": {"volume": 24.4, "a": 5.801}, "vCPU_hours": 0.02, "longest_run": "Our DFT code, revPBE relaxation (2 atoms, 16×16×16 k-mesh, 4 steps): 6 s on 4 vCPUs (Intel Xeon)"}, {"method": "RPBE", "program": "our DFT code", "values": {"volume": 24.6, "a": 5.816}, "vCPU_hours": 0.021, "longest_run": "Our DFT code, RPBE relaxation (2 atoms, 16×16×16 k-mesh, 3 steps): 7 s on 4 vCPUs (Intel Xeon)"}, {"method": "PBEsol, at 300 K with vibrations, on the crystal relaxed again in that", "program": "Our DFT code; the learned potential PET-OMAD; the learned potential PET-MAD; the learned potential PET-OMat", "relaxed_again_from": "r²SCAN", "calculation": "quasi-harmonic phonons", "notes": ["Learned potentials only chose its wavevectors and screened its stability."], "values": {"volume": 23.03}, "details": {"volume": "and 22.86 without them"}, "vCPU_hours": 0.7, "longest_run": "Our DFT code, PBEsol single point (12 atoms, 5×5×5 k-mesh): 48 s on 4 vCPUs (Intel Xeon)"}], "GGAs with dispersion forces": [{"method": "BEEF-vdW", "program": "VASP 6.6.1", "values": {"volume": 24.42, "a": 5.803}}, {"method": "optB86b-vdW", "program": "VASP 6.6.1", "values": {"volume": 23.31, "a": 5.713}}, {"method": "optB88-vdW", "program": "VASP 6.6.1", "values": {"volume": 23.76, "a": 5.75}}, {"method": "PBE+D3", "program": "our DFT code", "values": {"volume": 23.15, "a": 5.7}, "vCPU_hours": 0.02, "longest_run": "Our DFT code, PBE+D3 relaxation (2 atoms, 17×17×17 k-mesh, 3 steps): 5 s on 4 vCPUs (Intel Xeon)"}, {"method": "rev-vdW-DF2", "program": "VASP 6.6.1", "values": {"volume": 23.46, "a": 5.726}}, {"method": "revPBE+D3", "program": "our DFT code", "values": {"volume": 22.9, "a": 5.68}, "vCPU_hours": 0.019, "longest_run": "Our DFT code, revPBE+D3 relaxation (2 atoms, 17×17×17 k-mesh, 3 steps): 5 s on 4 vCPUs (Intel Xeon)"}, {"method": "rVV10", "program": "VASP 6.6.1", "values": {"volume": 24.5, "a": 5.809}}, {"method": "vdW-DF-cx", "program": "VASP 6.6.1", "values": {"volume": 22.91, "a": 5.68}}, {"method": "vdW-DF2", "program": "VASP 6.6.1", "values": {"volume": 26.48, "a": 5.961}}, {"method": "vdW-DF3-opt2", "program": "VASP 6.6.1", "values": {"volume": 23.37, "a": 5.718}}], "meta-GGAs": [{"method": "LAK", "program": "VASP 6.6.1", "values": {"volume": 24.25, "a": 5.789}}, {"method": "MS2", "program": "VASP 6.6.1", "values": {"volume": 22.4, "a": 5.638}}, {"method": "OFR2", "program": "VASP 6.6.1", "values": {"volume": 22.5, "a": 5.646}}, {"method": "revTPSS", "program": "VASP 6.6.1", "values": {"volume": 22.86, "a": 5.677}}, {"method": "r²SCAN", "program": "our DFT code", "values": {"volume": 22.82, "a": 5.673}, "vCPU_hours": 0.018, "longest_run": "Our DFT code, r²SCAN single point with band energies (2 atoms, 8×8×8 k-mesh, bands at 96 k-points): 4 s on 4 vCPUs (Intel Xeon)"}, {"method": "r²SCAN", "program": "VASP 6.6.1", "values": {"volume": 22.85, "a": 5.676}}, {"method": "r²SCAN", "program": "ABINIT 10.8.3", "values": {"volume": 22.9, "a": 5.68}}, {"method": "r²SCAN+D3", "program": "our DFT code", "values": {"volume": 22.53, "a": 5.648}, "vCPU_hours": 0.013, "longest_run": "Our DFT code, r²SCAN+D3 single point (2 atoms, 6×6×6 k-mesh, spin-polarised): 2 s on 4 vCPUs (Intel Xeon)"}, {"method": "r²SCAN+D4", "program": "our DFT code", "values": {"volume": 22.6, "a": 5.654}, "vCPU_hours": 0.013, "longest_run": "Our DFT code, r²SCAN+D4 relaxation (2 atoms, 7×7×7 k-mesh, 4 steps): 3 s on 4 vCPUs (Intel Xeon)"}, {"method": "r²SCAN+rVV10", "program": "our DFT code", "values": {"volume": 22.58, "a": 5.653}, "vCPU_hours": 0.032, "longest_run": "Our DFT code, r²SCAN+rVV10 single point (2 atoms, 6×6×6 k-mesh, spin-polarised): 10 s on 4 vCPUs (Intel Xeon)"}, {"method": "r²SCAN-L", "program": "VASP 6.6.1", "values": {"volume": 23.27, "a": 5.71}}, {"method": "SCAN", "program": "VASP 6.6.1", "values": {"volume": 22.77, "a": 5.669}}, {"method": "r²SCAN, at 300 K with vibrations", "program": "Our DFT code; the learned potential PET-OMAD; the learned potential PET-MAD; the learned potential PET-OMat", "structure_from": "r²SCAN", "calculation": "quasi-harmonic phonons", "notes": ["Learned potentials only chose its wavevectors and screened its stability."], "values": {"volume": 22.98}, "details": {"volume": "and 22.82 without them"}, "vCPU_hours": 4.2, "longest_run": "Our DFT code, r²SCAN single point (12 atoms, 200 k-points): 98 s on 16 vCPUs (Intel Xeon)"}], "hybrid functionals": [{"method": "B3LYP", "program": "our DFT code", "values": {"volume": 23.99, "a": 5.768}, "vCPU_hours": 0.12, "longest_run": "Our DFT code, B3LYP relaxation (2 atoms, 6×6×6 k-mesh, 4 steps): 16 s on 16 vCPUs (Intel Xeon)"}, {"method": "HSE06", "program": "our DFT code", "values": {"volume": 22.93, "a": 5.682}, "vCPU_hours": 0.1, "longest_run": "Our DFT code, HSE06 relaxation (2 atoms, 6×6×6 k-mesh, 3 steps): 11 s on 16 vCPUs (Intel Xeon)"}, {"method": "HSE06", "program": "VASP 6.6.1", "values": {"volume": 22.96, "a": 5.685}}, {"method": "HSE06+D3", "program": "our DFT code", "values": {"volume": 22.18, "a": 5.619}, "vCPU_hours": 0.17, "longest_run": "Our DFT code, HSE06 single point with band energies (2 atoms, 7×7×7 k-mesh, bands at 3 k-points): 17 s on 16 vCPUs (Intel Xeon)"}, {"method": "HSEsol", "program": "our DFT code", "values": {"volume": 22.34, "a": 5.633}, "vCPU_hours": 0.14, "longest_run": "Our DFT code, HSEsol relaxation (2 atoms, 6×6×6 k-mesh, 4 steps): 21 s on 16 vCPUs (Intel Xeon)"}, {"method": "PBE0", "program": "our DFT code", "values": {"volume": 22.87, "a": 5.677}, "vCPU_hours": 0.29, "longest_run": "Our DFT code, PBE0 single point with band energies (2 atoms, 7×7×7 k-mesh, bands at 3 k-points): 43 s on 16 vCPUs (Intel Xeon)"}, {"method": "r²SCAN0", "program": "our DFT code", "values": {"volume": 22.41, "a": 5.639}, "vCPU_hours": 0.18, "longest_run": "Our DFT code, r²SCAN0 relaxation (2 atoms, 6×6×6 k-mesh, 3 steps): 24 s on 16 vCPUs (Intel Xeon)"}, {"method": "r²SCANh", "program": "our DFT code", "values": {"volume": 22.65, "a": 5.658}, "vCPU_hours": 0.16, "longest_run": "Our DFT code, r²SCANh relaxation (2 atoms, 6×6×6 k-mesh, 3 steps): 22 s on 16 vCPUs (Intel Xeon)"}], "quantum Monte Carlo and coupled clusters": [{"method": "AFQMC", "program": "Our DFT code; VASP 6.6.1", "structure_from": "r²SCAN", "calculation": "AFQMC on the volume", "qualified_as": {"volume": "in a supercell of 8 atoms, carried to the infinite crystal by the RPA"}, "uncertainty_of_the_calculation": {"volume": 0.25}, "notes": ["Our DFT code calculated the energy by auxiliary-field quantum Monte Carlo (AFQMC) at 20.65, 22.82 and 25.22 Å³ per atom, in a supercell of 8 atoms at one k-point, with a basis made from PBEsol's orbitals. VASP carried it to the infinite crystal by the random-phase approximation (RPA) on Hartree–Fock orbitals."], "values": {"volume": 22.43}}]}}